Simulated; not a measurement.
{"material": "amorphous SiO₂/largely crystalline HfO₂ with an oxide layer of 50% Ba and 50% Yb", "family": "dipole layers between amorphous silica and largely crystalline hafnia", "design": {"dopant": "Ba", "codopant": "Yb", "share": 50}, "added_cations_1e14_per_cm2": {"Ba": 3.63, "Yb": 3.63}, "method": "Learned potentials made this structure. NEP89 quenched the two films, and PET-MAD relaxed them, and then, with every mass set to 25 u, melted the middle of the stack at 5000 K, held it at 3200 K for 4.5 ps, cooled it to 1400 K in 9 ps and then to 100 K, and relaxed it. r²SCAN in VASP at 420 eV (PAW, Γ point, dipole correction) then relaxed it for up to 12 steps, towards 0.12 eV/Å. Atoms tagged 0 stayed where the potentials put them, and those tagged 2 moved as one body. A threshold shift is the vacuum step of a blank, which is the same stack with a layer of HfO₂, less this stack's. The learned potential is poor for open 4f shells, so it melted Lu in place of Yb, and only the DFT relaxation tells the two apart. There Yb is trivalent, with its 4f electrons held in the core, so their levels are left out of the gap. Our DFT code has no PAW file of Eu, Gd or Yb with 4f in the core, so VASP calculated these cells. The undoped ones are our DFT code's.", "check_against_measurements": "This method missed its check: for six elements, differences between mean shifts were 0.32 V off, where 0.25 was allowed and predicting no change gives 0.44. That supports a large change's direction, and not its size. The other quantities are unchecked. No measured shift was compared for Ba. No measured shift was compared for Yb.", "limits": "There is no silicon channel, gate metal or fixed charge, and the layer was put at the interface by hand. The potentials have no explicit long-range electrostatics. PET-MAD's energies favour large dipoles more than r²SCAN's do, so it probably exaggerates differences between layers. The slab's free faces can set its gap. The melt's height is fixed by an assumed volume for each oxide, which the added thickness mostly repeats.", "note": "This is one small glass. Its step scatters from glass to glass by 0.6 to 1.2 V, depending on the layer, so only the mean of many is a prediction. A state's shares are of its weight inside VASP's PAW spheres, and another division would give other shares.", "zero_of_the_shifts": "The blank only adds HfO₂ to HfO₂, which should shift nothing, yet its vacuum step lies 0.26 ± 0.05 V from that of the stack with no layer, for an unknown cause. So the zero of these shifts is unsure by about that much, and those from the blank were mostly more negative than the measured ones.", "threshold_shift_of_all_cells_V": {"mean": -0.922, "standard_error": 0.08, "cells": 127, "mean_from_the_stack_with_no_layer": -0.654}, "r2SCAN": {"vacuum_step_hafnia_less_silica_eV": -0.073, "slab_gap_eV": 3.807, "highest_filled_state_shares": {"O": 0.98, "Si": 0.0, "Hf": 0.0, "Ba": 0.02, "Yb": 0.0}, "lowest_empty_state_shares": {"O": 0.55, "Si": 0.3, "Hf": 0.01, "Ba": 0.03, "Yb": 0.12}, "threshold_shift_V": -1.072, "largest_force_left_eV_per_angstrom": 0.608, "dopants": {"Ba": {"effective_coordination_number": 5.78, "oxygen_bond_angstrom": 2.75, "share_of_its_oxygens_on_Si": 0.59, "share_of_its_oxygens_on_Hf": 0.45}, "Yb": {"effective_coordination_number": 5.67, "oxygen_bond_angstrom": 2.204, "share_of_its_oxygens_on_Si": 0.48, "share_of_its_oxygens_on_Hf": 0.57}}, "Si_O_Si_bridges": 40, "oxygens_on_one_Si": 16, "O_O_bonds": 0}, "structure_from_the_learned_potentials": {"cell_angstrom": [10.5, 10.5, 29.0], "elements": "O O O O O O O O O Si O O Si Si O Si Si Si O O O O O O O Si O O O O O Si O O O O O O O O O O Si Si Si O Si O O O Si O O O Si Si O O Si Si Si O Si O Si Si O O Si O Si Si O Hf O O Hf Hf Hf O O Hf Hf O O O O Hf O O O O Hf Hf Hf Hf Hf O O O O Hf Hf O O O Hf O Hf O O O Hf Hf O O Hf O O Hf O Hf O O O Hf Hf O O O O O O Hf O O O O O O O O O O O Ba Ba Yb O Yb O Ba Yb O Yb Ba O O O O O O", "tags": "011011101101010001010010001001110010000111001101111111010001000001001111211122121221111211221111112221122222122211212222221212211111221222121111111111111111111111", "positions_angstrom": [[2.528, 2.356, 7.609], [2.574, 8.146, 11.047], [1.133, 9.655, 9.474], [9.384, 2.866, 5.337], [2.249, 2.706, 12.086], [7.71, 4.186, 11.851], [2.106, 8.921, 13.452], [5.701, 1.542, 7.995], [3.929, 2.038, 9.992], [2.372, 8.569, 9.432], [9.777, 0.232, 5.606], [10.456, 6.002, 11.945], [1.121, 2.605, 8.383], [2.635, 1.589, 16.158], [4.651, 5.591, 5.067], [5.046, 5.304, 8.221], [5.757, 1.38, 6.382], [10.041, 9.212, 9.492], [10.267, 6.33, 7.422], [7.7, 1.92, 13.105], [6.161, 8.542, 7.724], [0.676, 4.146, 8.227], [4.589, 9.131, 12.662], [8.3, 8.687, 6.055], [2.06, 7.514, 8.207], [2.782, 2.344, 5.991], [2.753, 0.228, 11.471], [6.246, 7.569, 5.281], [6.214, 5.723, 7.189], [8.874, 9.638, 10.593], [10.254, 7.632, 9.813], [9.554, 6.46, 10.718], [2.756, 3.814, 5.303], [6.211, 10.37, 5.907], [6.46, 2.126, 10.609], [10.495, 1.789, 7.542], [9.468, 9.701, 8.061], [2.093, 6.323, 5.898], [4.251, 1.66, 5.769], [3.896, 9.071, 9.072], [1.292, 2.007, 9.875], [6.273, 8.706, 10.274], [6.706, 8.83, 6.227], [8.045, 3.649, 5.923], [3.059, 9.323, 12.194], [5.409, 3.297, 12.825], [3.29, 5.213, 5.885], [6.021, 10.025, 14.868], [0.152, 8.99, 16.344], [4.95, 6.64, 9.206], [2.601, 1.747, 10.868], [5.441, 4.025, 9.126], [7.178, 8.954, 12.699], [1.385, 6.953, 15.076], [1.117, 7.121, 6.936], [6.836, 2.843, 12.114], [1.428, 1.684, 5.342], [7.371, 4.934, 5.095], [9.78, 4.975, 8.188], [1.596, 5.402, 15.617], [6.162, 5.963, 5.584], [6.855, 2.518, 5.946], [9.676, 9.382, 6.49], [8.59, 4.231, 7.363], [10.389, 1.69, 5.91], [5.314, 8.256, 9.046], [3.717, 4.89, 7.416], [0.492, 8.458, 6.245], [7.632, 8.724, 11.18], [9.26, 5.252, 9.677], [5.407, 2.388, 9.409], [5.862, 8.936, 13.756], [3.482, 9.12, 23.933], [3.486, 4.187, 18.381], [4.936, 5.675, 18.291], [8.772, 5.749, 18.26], [1.733, 2.72, 23.503], [1.734, 7.969, 23.501], [10.313, 4.428, 18.412], [6.985, 6.68, 23.869], [3.534, 5.542, 20.32], [3.482, 5.305, 22.402], [5.234, 7.968, 23.502], [2.336, 2.457, 17.561], [3.417, 2.825, 19.887], [6.979, 2.868, 19.977], [6.925, 5.618, 20.095], [10.487, 0.055, 22.402], [1.734, 5.273, 18.534], [6.71, 5.362, 16.504], [10.481, 3.87, 23.926], [5.232, 9.435, 22.113], [1.797, 1.422, 19.717], [5.268, 1.78, 19.776], [5.177, 6.97, 19.822], [6.984, 9.577, 18.759], [6.93, 4.464, 18.315], [6.941, 8.142, 20.203], [10.484, 6.681, 23.869], [3.485, 1.43, 23.875], [1.734, 4.184, 22.111], [1.881, 9.294, 15.555], [3.73, 9.603, 18.209], [8.736, 9.439, 22.109], [1.736, 1.458, 21.921], [8.737, 6.71, 21.915], [8.733, 2.718, 23.496], [10.484, 9.122, 23.927], [8.731, 1.802, 19.724], [6.981, 3.868, 23.922], [5.23, 1.456, 21.915], [6.985, 1.429, 23.866], [8.721, 7.023, 19.804], [1.759, 6.757, 19.882], [5.233, 6.707, 21.918], [8.516, 0.445, 18.263], [5.232, 2.719, 23.496], [8.733, 4.187, 22.108], [8.739, 1.459, 21.913], [10.483, 5.304, 22.401], [1.736, 6.706, 21.918], [6.984, 0.052, 22.4], [10.452, 0.372, 20.262], [3.484, 3.871, 23.929], [0.132, 7.949, 19.616], [6.983, 5.304, 22.401], [3.484, 0.053, 22.407], [10.37, 5.507, 20.272], [5.475, 8.253, 18.07], [3.117, 5.205, 16.261], [8.477, 8.329, 18.166], [3.593, 0.285, 20.198], [1.736, 9.433, 22.109], [8.735, 7.971, 23.497], [5.407, 0.364, 18.279], [3.483, 6.679, 23.873], [10.484, 1.429, 23.873], [5.231, 4.185, 22.107], [3.335, 8.022, 19.59], [6.984, 9.12, 23.926], [6.984, 0.358, 20.329], [8.61, 3.237, 18.098], [0.184, 2.755, 19.514], [3.181, 8.231, 16.717], [3.453, 0.177, 16.44], [9.978, 3.247, 12.773], [6.204, 1.854, 15.409], [10.275, 9.636, 18.324], [3.516, 5.691, 12.806], [4.888, 6.725, 16.345], [0.269, 4.934, 16.458], [5.847, 5.925, 12.047], [1.742, 6.632, 12.983], [1.461, 4.608, 14.174], [3.392, 3.69, 13.505], [8.854, 6.968, 15.934], [3.607, 2.493, 15.237], [1.393, 0.873, 15.381], [5.294, 3.142, 18.07], [5.755, 7.44, 14.411], [1.796, 10.362, 18.413], [8.145, 7.161, 11.154]]}, "structure_after_r2SCAN": {"cell_angstrom": [10.5, 10.5, 29.0], "elements": "O O O O O O O O O Si O O Si Si O Si Si Si O O O O O O O Si O O O O O Si O O O O O O O O O O Si Si Si O Si O O O Si O O O Si Si O O Si Si Si O Si O Si Si O O Si O Si Si O Hf O O Hf Hf Hf O O Hf Hf O O O O Hf O O O O Hf Hf Hf Hf Hf O O O O Hf Hf O O O Hf O Hf O O O Hf Hf O O Hf O O Hf O Hf O O O Hf Hf O O O O O O Hf O O O O O O O O O O O Ba Ba Yb O Yb O Ba Yb O Yb Ba O O O O O O", "tags": "011011101101010001010010001001110010000111001101111111010001000001001111211122121221111211221111112221122222122211212222221212211111221222121111111111111111111111", "positions_angstrom": [[2.528, 2.356, 7.609], [2.686, 8.1, 10.972], [1.118, 9.624, 9.497], [9.384, 2.866, 5.337], [2.409, 2.81, 11.965], [7.731, 4.16, 11.936], [1.884, 8.81, 13.211], [5.701, 1.542, 7.995], [3.962, 1.929, 9.918], [2.39, 8.586, 9.396], [9.777, 0.232, 5.606], [10.453, 5.992, 11.787], [1.121, 2.605, 8.383], [2.161, 1.421, 15.614], [4.651, 5.591, 5.067], [5.046, 5.304, 8.221], [5.757, 1.38, 6.382], [10.015, 9.213, 9.495], [10.267, 6.33, 7.422], [7.514, 1.806, 13.074], [6.161, 8.542, 7.724], [0.676, 4.146, 8.227], [4.485, 9.244, 12.753], [8.3, 8.687, 6.055], [2.06, 7.514, 8.207], [2.782, 2.344, 5.991], [2.678, 0.225, 11.438], [6.246, 7.569, 5.281], [6.214, 5.723, 7.189], [8.858, 9.667, 10.594], [10.144, 7.632, 9.749], [9.46, 6.466, 10.673], [2.756, 3.814, 5.303], [6.211, 10.37, 5.907], [6.514, 2.147, 10.552], [10.495, 1.789, 7.542], [9.468, 9.701, 8.061], [2.093, 6.323, 5.898], [4.251, 1.66, 5.769], [3.897, 9.11, 8.996], [1.299, 1.983, 9.855], [6.246, 8.7, 10.273], [6.706, 8.83, 6.227], [8.045, 3.649, 5.923], [3.001, 9.322, 12.149], [5.329, 3.338, 12.657], [3.29, 5.213, 5.885], [5.986, 9.912, 14.987], [-0.55, 8.892, 15.637], [4.928, 6.652, 9.19], [2.638, 1.749, 10.824], [5.412, 4.027, 9.132], [7.111, 9.159, 12.669], [0.76, 6.71, 14.711], [1.117, 7.121, 6.936], [6.799, 2.84, 12.08], [1.428, 1.684, 5.342], [7.371, 4.934, 5.095], [9.78, 4.975, 8.188], [1.052, 5.146, 15.149], [6.162, 5.963, 5.584], [6.855, 2.518, 5.946], [9.676, 9.382, 6.49], [8.59, 4.231, 7.363], [10.389, 1.69, 5.91], [5.3, 8.272, 9.036], [3.717, 4.89, 7.416], [0.492, 8.458, 6.245], [7.598, 8.783, 11.196], [9.119, 5.294, 9.608], [5.423, 2.379, 9.396], [5.83, 8.988, 13.742], [2.82, 8.969, 23.182], [2.864, 4.104, 17.855], [4.359, 5.561, 17.617], [8.109, 5.583, 17.523], [1.072, 2.568, 22.752], [1.072, 7.817, 22.749], [9.649, 4.253, 17.726], [6.323, 6.528, 23.118], [2.849, 5.369, 19.565], [2.821, 5.153, 21.651], [4.572, 7.816, 22.75], [1.751, 2.243, 17.004], [2.748, 2.652, 19.278], [6.339, 2.726, 19.27], [6.297, 5.49, 19.408], [9.825, -0.096, 21.651], [1.035, 5.191, 17.773], [5.973, 4.956, 15.77], [9.819, 3.719, 23.175], [4.57, 9.284, 21.362], [1.146, 1.265, 18.964], [4.608, 1.641, 19.093], [4.562, 6.87, 19.111], [6.332, 9.442, 17.938], [6.27, 4.323, 17.676], [6.308, 8.016, 19.443], [9.822, 6.53, 23.118], [2.823, 1.279, 23.124], [1.072, 4.033, 21.36], [1.285, 9.186, 15.155], [3.115, 9.424, 17.612], [8.074, 9.288, 21.358], [1.074, 1.306, 21.17], [8.075, 6.558, 21.164], [8.072, 2.566, 22.744], [9.822, 8.971, 23.176], [8.061, 1.637, 19.011], [6.319, 3.717, 23.171], [4.568, 1.305, 21.164], [6.323, 1.278, 23.115], [8.059, 6.878, 19.07], [1.095, 6.654, 19.146], [4.572, 6.556, 21.166], [7.844, 0.345, 17.493], [4.57, 2.567, 22.745], [8.071, 4.036, 21.357], [8.077, 1.308, 21.162], [9.821, 5.152, 21.65], [1.074, 6.555, 21.166], [6.322, -0.099, 21.649], [9.783, 0.227, 19.506], [2.822, 3.72, 23.177], [-0.536, 7.803, 18.9], [6.321, 5.153, 21.649], [2.822, -0.098, 21.655], [9.714, 5.356, 19.537], [4.804, 8.132, 17.404], [2.562, 4.873, 15.782], [7.84, 8.17, 17.448], [2.897, 0.119, 19.465], [1.074, 9.281, 21.358], [8.073, 7.82, 22.746], [4.736, 0.253, 17.623], [2.821, 6.528, 23.121], [9.822, 1.278, 23.121], [4.569, 4.034, 21.355], [2.706, 7.873, 18.986], [6.322, 8.969, 23.175], [6.365, 0.199, 19.572], [7.936, 3.077, 17.389], [-0.476, 2.599, 18.796], [2.506, 8.017, 16.192], [2.866, -0.052, 15.835], [9.994, 2.716, 12.983], [6.072, 1.837, 15.285], [9.57, 9.498, 17.622], [3.638, 5.936, 13.45], [4.329, 6.479, 15.579], [-0.328, 4.469, 15.722], [5.83, 5.862, 12.016], [1.71, 6.564, 12.798], [1.288, 4.497, 13.651], [3.397, 3.763, 13.543], [8.334, 6.835, 15.207], [3.331, 2.236, 14.89], [0.89, 0.874, 14.746], [4.61, 3.037, 17.502], [5.834, 7.438, 14.185], [1.121, 10.157, 17.636], [8.112, 7.211, 11.258]]}, "run_times": ["melt and quench of 2 cells with the learned potential PET-MAD, 64 runs (162 atoms): 2,030 to 5,521 s each on 4 vCPUs (AMD EPYC, Intel Xeon).", "r²SCAN relaxation in VASP, 128 runs (162 atoms): 865 to 6,816 s each on 16 vCPUs (AMD EPYC, Intel Xeon).", "HSE06 single point in VASP, 4 runs (162 atoms): 1,138 to 2,024 s each on 16 vCPUs (AMD EPYC, Intel Xeon)."]}